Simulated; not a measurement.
{"film": "amorphous In–Ga–Zn oxide (In:Ga:Zn = 1:4:1)", "defect": "an oxygen vacancy", "method": "Plane-wave PAW DFT in VASP 6.6.1, with the potentials In_d, Ga_d_GW, Zn, O and H, at 450 eV, in a periodic amorphous cell of about 72 metal atoms, made self-consistent at the one k-point (¼, ¼, ¼). Each run begins with a rough one in PBEsol, which in a charged cell gives a BRMIX warning, as it starts from neutral atoms. Every run is a single point at a structure that r²SCAN relaxed in our DFT code, in a cell that a learned potential had quenched. A defect's structure is a minimum from a search about one site. It needn't be the lowest there, nor its charge the stable one. The cell has one defect for about 100 O, and a uniform background cancels any charge. Its O are matched to the perfect film's by the least movement, which also names any vacant site, and a distance from the defect is from the nearest of that site and its H. r²SCAN and LAK are meta-GGAs, and HSE06 is a screened hybrid. A quadrupole coupling, as NMR sees it, is C_Q = eQV_zz/h, where V_zz is the largest principal value in size of the electric field gradient at the nucleus, with the atoms at rest and no spin. η is that tensor's asymmetry, from 0 to 1, and near 1 the sign of C_Q means little. Q is 2.85783 for ²H, −25.58 for ¹⁷O, 772 for ¹¹⁵In, 107 for ⁷¹Ga and 122 for ⁶⁷Zn, in mb (Pyykkö, Mol. Phys. 116, 1328, 2018), the last good to 8%. The cores are frozen, so their polarisation is left out. The atoms described are any H, any hydroxyl's O, the nearest metal to any H on metal and, where electrons are trapped, the nearby metal or pair of metals whose spheres gain most s electrons in r²SCAN. Beside an H, those must also match the metals that hold the electrons in our DFT code. If that leaves no O or no metal, the most changed one is added, which is that within 4 Å whose 1s level the defect moves most, up or down. In, Ga and Zn count as bonded to O within 2.65, 2.35 and 2.5 Å, and to H within 2.45, 2.2 and 2.25, and H to O within 1.3.", "film's_making": "The film is modelled by 8 cubic, periodic and stoichiometric cells of 174 atoms, with no surface and no hydrogen of their own. A learned potential cooled each from a melt, at 10 K/ps from 1,900 to 700 K, at no pressure. r²SCAN relaxed the cells to zero pressure, though a cube keeps a shear stress of about 1 GPa, and aged them: it put a vacancy (neutral, and +2) or a proton at each O, or a hydride beside each metal atom, relaxed, undid that and relaxed again, and kept any form that was over 0.04 eV lower with no O–O or metal–metal bond. A wider search can still find lower ones. A sputtered or ALD film isn't made so, and its structure may differ.", "known_errors": "Against PySCF's r²SCAN with all electrons in 11 small molecules, the gradients at In, Ga and Zn were on average 10 to 12% too small with the usual potentials, and 2 to 4% with semicore ones, which free the next s and p shells. With either they were about 4% too small at O, and 3% too large at H. In four cells of amorphous InGaZnO₄, semicore potentials raised In's by 10%, Ga's by 9% and Zn's by 4%. No value here is corrected for that. In five defects' cells with the usual potentials, a cutoff of 600 eV or four k-points moved an element's in r²SCAN by under 1% on average. No larger cell was tried, and no second code has repeated a film.", "lab_check": "Against seven measured couplings of Zn, Ga and O in crystalline oxides and hydroxides, r²SCAN's median miss was 20%, which misses our bar of 15%, LAK's 20% and HSE06's 18%. r²SCAN's were 20 to 26% too small at three Ga, 43% at the one Zn, and up to 17% too large at three O. With semicore potentials, which we tried afterwards, its median miss was 18%. We found none at In or H, or in a film.", "series": "Quadrupole couplings: oxygen vacancies in amorphous In–Ga–Zn oxide (In:Ga:Zn = 1:4:1)", "cell": {"name": "cell 7, site 170", "atoms_with_no_defect": "In12 Ga48 Zn12 O102", "side_Å": 12.89, "film's_density_g/cm³": 5.53}, "charge": "0", "metals_about_the_vacant_site_in_the_perfect_film": "Ga2Zn", "atoms_within_4_Å_of_the_defect_or_described_below,_by_their_numbers_in_this_cell,_xyz_in_Å": "the vacant site: 0.00 0.00 0.00; Ga 22: -1.03 1.11 0.23; Ga 27: 1.31 0.50 -0.70; Zn 67: -0.23 -2.00 0.90; O 158: 1.17 -1.13 2.01; O 149: -1.63 -2.24 -0.51; O 79: -2.78 0.52 -0.17; O 148: 0.89 0.89 -2.56; O 115: 2.77 -0.78 -0.59; O 116: -1.34 1.77 1.96; O 155: -1.48 2.44 -1.05; O 87: 2.45 2.01 -0.68; O 103: 0.99 -3.31 0.02; O 130: 0.41 -2.01 -2.80; Zn 68: -0.98 1.75 -3.00; Zn 66: -3.43 -1.19 -0.25; In 7: 2.75 -2.17 1.07; Ga 49: -1.24 -2.64 -2.34; O 108: -1.27 -3.00 2.17; Zn 60: -0.14 3.34 2.06; Ga 45: 0.80 -0.91 3.79; O 160: -1.06 -0.63 3.80", "nuclei": [{"nucleus": "¹⁷O of atom 158", "is": "the most changed O within 4 Å", "neighbours_(and_how_many_O_each_metal_has)": "Ga at 1.84 Å (4 O), Zn at 1.99 Å (4 O), In at 2.11 Å (6 O)", "from_the_defect_Å": 2.58, "in_the_perfect_film": "Ga at 1.80 Å (4 O), In at 2.07 Å (6 O), Zn at 2.09 Å (5 O)", "moved_from_there_Å": 0.2, "in_the_perfect_film_in_r²SCAN": {"C_Q_MHz": -5.66, "η": 0.69}, "C_Q_MHz": {"r²SCAN": 4.87, "LAK": 4.57, "HSE06": 5.02}, "η": {"r²SCAN": 0.88, "LAK": 0.89, "HSE06": 0.89}}, {"nucleus": "⁷¹Ga of atom 27", "is": "a metal with a share of the trapped electrons", "neighbours": "O at 1.89, 1.95 and 1.95 Å; nearest metal Ga at 2.59 Å", "from_the_defect_Å": 1.56, "in_the_perfect_film": "O at 1.82, 1.85, 1.88 and 1.88 Å; nearest metal In at 3.06 Å", "moved_from_there_Å": 0.3, "s_electrons_gained_in_r²SCAN": 0.09, "in_the_perfect_film_in_r²SCAN": {"C_Q_MHz": 14.5, "η": 0.93}, "C_Q_MHz": {"r²SCAN": -20.4, "LAK": -21.6, "HSE06": -21.4}, "η": {"r²SCAN": 0.42, "LAK": 0.39, "HSE06": 0.41}}, {"nucleus": "⁷¹Ga of atom 22", "is": "a metal with a share of the trapped electrons", "neighbours": "O at 1.87, 1.89 and 1.90 Å; nearest metal Ga at 2.59 Å", "from_the_defect_Å": 1.54, "in_the_perfect_film": "O at 1.83, 1.83, 1.85 and 1.85 Å; nearest metal Ga at 2.88 Å", "moved_from_there_Å": 0.35, "s_electrons_gained_in_r²SCAN": 0.07, "in_the_perfect_film_in_r²SCAN": {"C_Q_MHz": 16.1, "η": 0.21}, "C_Q_MHz": {"r²SCAN": 19.2, "LAK": 19.8, "HSE06": 19.9}, "η": {"r²SCAN": 0.62, "LAK": 0.69, "HSE06": 0.64}}], "other_atoms_within_4_Å": {"columns": "the atom (and its neighbours), its distance from the defect in Å, C_Q in MHz in the perfect film in r²SCAN, the same here in r²SCAN, LAK and HSE06, and η here in r²SCAN", "rows": ["Zn 67 (4 O, was 5 O) 2.21 14.9 21.1 21.5 21.4 0.34", "O 149 (Ga2Zn2) 2.82 3.08 3.12 3.10 3.18 0.57", "O 79 (Ga2Zn) 2.83 4.25 4.66 4.23 4.90 0.40", "O 148 (In2GaZn) 2.86 2.43 2.23 2.07 2.39 0.21", "O 115 (In2Ga2) 2.94 4.57 4.83 4.60 4.98 0.86", "O 116 (Ga2Zn) 2.96 6.29 6.25 5.87 6.44 0.69", "O 155 (Ga3Zn) 3.04 -2.39 -2.13 -1.98 -2.23 0.85", "O 87 (InGa2) 3.24 5.35 5.72 5.39 5.93 0.35", "O 103 (In2GaZn) 3.45 3.19 3.16 3.04 3.29 0.79", "O 130 (In2Ga) 3.48 5.50 5.45 5.00 5.73 0.45", "Zn 68 (5 O) 3.61 21.9 22.1 22.6 22.3 0.34", "Zn 66 (4 O) 3.64 40.1 41.6 42.2 42.1 0.71", "In 7 (6 O) 3.66 108 -100 -100 -105 0.89", "Ga 49 (4 O) 3.74 22.1 21.4 21.3 22.2 0.22", "O 108 (GaZn2) 3.91 3.55 3.16 2.95 3.31 0.72", "Zn 60 (4 O) 3.93 -16.5 -15.1 -15.2 -15.4 0.97", "Ga 45 (4 O) 3.98 -29.8 -26.1 -26.2 -27.4 0.55", "O 160 (Ga2Zn) 4.00 5.77 5.72 5.32 5.91 0.39"]}, "run_times": ["r²SCAN ground state, with core levels and field gradients, in VASP, 2 runs (173 to 174 atoms): 881 to 1,008 s each on 16 vCPUs (AMD EPYC).", "LAK ground state, with core levels and field gradients, in VASP (173 atoms): 807 s on 16 vCPUs (AMD EPYC).", "HSE06 ground state, with core levels and field gradients, in VASP (173 atoms): 3,244 s on 16 vCPUs (AMD EPYC)."]}